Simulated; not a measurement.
{"formula": "CaTi2O2(PO4)2", "space_group": "Fdd2", "property": "band gap", "method": {"name": "HSE06, without phonons or spin–orbit coupling, but for the values that name the coupling", "program": "dft"}, "values": {"band_gap_eV": 4.36, "gap_type": "direct", "valence_top_at": "Γ", "conduction_bottom_at": "Γ", "least_direct_gap_eV": 4.36, "band_gap_with_spin_orbit_eV": 4.35}, "structure": {"cell": {"a": 11.732, "b": 16.102, "c": 7.223}, "sites": [["Ca", "8a", 0, 0, 0], ["Ti", "16b", 0.1152, 0.1201, 0.6108], ["P", "16b", 0.0002, 0.2081, 0.9953], ["O", "16b", 0.0001, 0.4171, 0.9955], ["O", "16b", 0.0117, 0.15, 0.828], ["O", "16b", 0.0141, 0.3482, 0.6659], ["O", "16b", 0.1045, 0.2347, 0.4766], ["O", "16b", 0.1071, 0.2631, 0.0139]], "relaxed_in": "r²SCAN", "starting_structure": "a calculated one from the Materials Project"}, "ground_state": {"method": "r²SCAN", "program": "dft", "energy_above_hull_meV_per_atom": 44, "band_gap_eV": 3.06, "magnetic_order": "none"}, "notes_on_the_results": {"notes": ["The gap with spin–orbit coupling is HSE06's, less the 0.01 eV that the coupling takes from the gap in r²SCAN on this structure."], "on_the_method": {"known_error": "In our tests on 35 oxides of early transition metals to which it gave over 4 eV, HSE06's gap was always wider than the measured one, mostly an edge of absorption, by 1.0 eV on average."}}, "run_times": {"this_property": ["HSE06 single point with band energies (30 atoms, 3×3×3 k-mesh, bands at 4 k-points): 40 s on 16 vCPUs (AMD EPYC).", "r²SCAN+SOC single point with band energies (30 atoms, 32 k-points, with a search for the band edges over many further k-points): 88 s on 16 vCPUs (AMD EPYC).", "Together these used 34 vCPU-minutes.", "Of these, the runs added for a study of the band edges with spin–orbit coupling (methods run: r²SCAN+SOC) used 23 vCPU-minutes.", "A calculation may also rest on runs that weren't added for it."]}}